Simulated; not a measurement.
{"film": "amorphous In–Ga oxide (In:Ga = 1:1)", "defect": "a proton", "series": "Protons in whole cells of amorphous In–Ga–Zn oxides, from film to film", "method": "Plane-wave PAW DFT in our DFT code, at the one k-point (¼, ¼, ¼) and at the film's own fixed lattice. r²SCAN found the structures, with the middle of a smooth cutoff at 330 eV in the searches and then at 540 eV. HSE06, DD-PBE0 and HISS are single points at those structures, at 510 eV. DD-PBE0 has 1/ε∞ = 0.275 of exact exchange, by the film's calculated ε∞, and HISS is a double range-separated hybrid. An even number of electrons was relaxed without spin, and then tested for a lower magnetic state in r²SCAN, but not in the hybrids. \"HSE06, relaxed\" has each structure converged again in HSE06. The search alone was at the k-point (½, ½, ½). A site is named by the metals about its O in the perfect film. The proton was relaxed from three starts on every O, and from more on the lower ones, with no anneal of the film. The hydride was relaxed in holes throughout the cell, and again about the lowest. A minimum or a hop wasn't kept if its atoms that move over 0.5 Å are 20 or more, and form a chain across the cell, and so join their own images. A glass can relax for good when it's disturbed. So at low or limiting minima the defect was undone and the film relaxed, and any gain of over 0.05 eV was added back there, and at each minimum that is nearer to that film than to the first. That test can miss a gain, so a low site may still owe some of its depth to one. It can also find a gain that a form hadn't taken, which puts that form too high. H⁻ was also searched at a few single sites of the same cell, at (¼, ¼, ¼) and with its hops. The lowest of those forms count too where, after tests for a chain and for a gain, they lie clearly under the others in r²SCAN or in a hybrid's single point. At −1, H was also searched throughout the cell as a hydroxyl beside two electrons that metals trap, mostly by drawing two metals together as the O between them made way. That search was at (¼, ¼, ¼), and passed over any form whose undoing left the glass itself lower. Each such form has its own correction for images. It had no hops, so how fast it arises is unknown. The table's energies are r²SCAN single points at 540 eV on the search's structures. An O's lowest minimum may also be one that the search for hops came upon, and the low sites were searched hardest. The cell's lowest were relaxed again at 540 eV. A linear fit of ours, of the hybrids' energies to interatomic distances, then picked any further minima of charge +1 that a hybrid might put under the lowest, and up to three of those were converged too. One was passed over if it lay in another relaxed film, or if its own or a neighbour's undoing showed a gain in r²SCAN, or by that fit one of over half its depth in a hybrid. No value is the fit's. A formation energy has the Fermi level at the same method's conduction edge, with the atoms at rest, counts O from ½O₂ and H from ½H₂, and has Kumagai and Oba's correction for a charge's images, as the mean over the cell's converged structures at that charge. The level is the Fermi level at which the lowest forms that were found at the two charges tie, wherever they lie in the cell. It's counted from that edge, so one in the gap is negative. Lengths, charges and harmonic wavenumbers are r²SCAN's. In, Ga and Zn count as bonded to O within 2.65, 2.35 and 2.5 Å, and to H within 2.45, 2.2 and 2.25. A bond to O is broken or made if it passes that by 0.15 Å on both sides.", "film's_making": "The film is modelled by 8 cubic, periodic and stoichiometric cells of 180 atoms, with no surface and no hydrogen of their own. A learned potential cooled each from a melt, at 10 K/ps from 1,900 to 700 K, at no pressure. r²SCAN relaxed the cells to zero pressure, though a cube keeps a shear stress of about 1 GPa, and aged them: it put a vacancy (neutral, and +2) or a proton at each O, or a hydride beside each metal atom, relaxed, undid that and relaxed again, and kept any form that was over 0.04 eV lower with no O–O or metal–metal bond. A wider search can still find lower ones. A sputtered or ALD film isn't made so, and its structure may differ.", "known_errors": "In six cells of different compositions, r²SCAN's search for the proton went on with more starts at every O and about 70% more hops, which lowered the lowest site in one, by 0.06 eV. An anneal by a learned potential, of 32 ps at up to 900 K, then led to a deeper site in two, by 0.12 and 0.18 eV (9 and 15% of the long-range barrier), or in all six, by up to 0.5, if changes that span the cell count. None of those cells was of lowered density. Some of a site's depth in a hybrid may be a gain of the film's that r²SCAN lacks. The remaining tests were of defects at single sites in such films. Forms in five compositions were relaxed again in cells eight times as large, in r²SCAN at the lower cutoff and with no new search. Some bare vacancies then gave their electrons to the band, and fell by 0.4 to 1.5 eV (30% of r²SCAN's gap or more), so the small cell can hold forms that a film wouldn't. They were all three neutral ones whose filled level lay within 0.3 eV of the conduction edge, three of 13 from there to 0.7, and seven of nine at +1 within 0.6, but none of 13 deeper forms. With electrons kept at the defect, 39 levels moved by 0.05 eV (root mean square; 4% of that gap), and 81 formation energies by 0.06, but 20 others, in which more than five atoms move over 0.5 Å, by 0.18 (15%). At the same structures, 16 r²SCAN levels differed in VASP by 0.04 eV, and 40 formation energies by 0.07 (root mean squares; 3 and 5% of the gap). From each method's conduction edge, 29 levels lay on average 0.57 eV higher in r²SCAN than in the RPA with G₀W₀'s edge, and 0.40 higher in HSE06 (19 and 14% of G₀W₀'s gap). DD-PBE0's and HISS's differed from the RPA's by 2 and 5% of it (root mean squares), though their gaps are 17% wider. Those tests were made before the hydroxyl was searched at −1. With about twice the starts its energy stayed within 0.05 eV at 17 of 24 sites, fell at six, by up to 0.3 eV (about 25% of r²SCAN's gap), and rose at one, by 0.4. A site then also starts from the whole cell's other minima, which lowered about one in eight, by a median of 0.3 eV and up to 1.2. Others may be missed by as much. In cells eight times as large, 20 forms with two electrons trapped beside one H were relaxed again too. Five of the nine whose filled level lay over r²SCAN's conduction edge or within 0.3 eV of it gave them to the band, but none of 11 deeper ones. With their electrons kept, their levels moved by 0.05 eV (root mean square; 3% of r²SCAN's gap). With the hydroxyl, 13 r²SCAN levels differed in VASP by 0.02 eV (2% of the gap), and 11 lay on average 0.57 eV over the RPA's, HSE06's 0.36 over, DD-PBE0's 0.04 under and HISS's 0.06 over (19, 12, 1 and 2% of G₀W₀'s gap). The correction for images puts its whole charge at the H, which by a model of two point charges lowers its level by about 0.02 eV.", "lab_check": "We found no measured thermodynamic level or formation energy of this defect in an amorphous film, so those and their trends with composition are unchecked. r²SCAN and HSE06 make H a shallow donor in crystalline ZnO, In₂O₃ and β-Ga₂O₃, as H or muonium is observed to be, while DD-PBE0 and HISS put its (+1/−1) level 0.3 eV under β-Ga₂O₃'s conduction edge. In dense amorphous InGaZnO₄ each method makes the lowest H⁺ stabler than the lowest H⁻ up to the conduction edge, in all eight cells, and in HSE06 no neutral atom was stable at any of 58 sites, as measured carriers and muons imply. A hydroxyl beside two trapped electrons, which was searched after that check, is stabler than the cell's lowest H⁺ at the edge in one of them in DD-PBE0 and HISS, and in none in r²SCAN or HSE06. With no bar set, H⁻'s filled level there (at the 50 or so sites where it stood out from the valence band) was on average 27% shallower in HSE06 than a measured state that grows with H but may be OH's, and 3 to 6% deeper in HISS and DD-PBE0. Five of hydrogen's harmonic wavenumbers in crystalline ZnO and In₂O₃ were 5.3% from measured ones in r²SCAN (root mean square, with the stretches' anharmonicity taken out), which just misses our bar of 5%. HSE06's gap of amorphous InGaZnO₄ is 21% under measured ones, and DD-PBE0's and HISS's are 8 to 9% over.", "cell": {"name": "cell 3", "atoms": "In36 Ga36 O108", "side_Å": 13.2, "film's_density_g/cm³": 6.02, "defects_per_cm³": "4e+20"}, "table_in_r²SCAN": {"columns": "the O and its metals; and at its lowest minimum, H's distances to that O and to the next in Å, the furthest move of an atom of the film in Å, and the energy. Energies are in eV, over the table's lowest.", "rows": ["72 In2Ga 0.990 1.76 1.4 0.00", "73 In2Ga2 1.039 1.52 0.9 1.19", "74 InGa2 0.973 2.11 1.5 0.34", "75 In4Ga 1.010 1.61 1.1 0.43", "76 InGa2 0.987 2.19 0.2 1.10", "77 In3Ga 1.017 1.55 0.5 0.66", "78 In2Ga 0.975 2.13 1.0 0.35", "79 InGa2 0.977 2.31 0.2 0.95", "80 In2Ga2 0.990 1.79 1.5 0.67", "81 In3Ga 0.997 1.65 0.5 1.43", "82 In2Ga2 0.980 1.95 0.7 1.07", "83 InGa2 0.984 1.98 0.2 0.89", "84 InGa2 0.986 2.08 0.3 1.58", "85 InGa2 0.983 2.04 0.3 0.72", "86 In2Ga 0.981 1.76 0.2 0.86", "87 Ga3 0.976 2.15 0.4 0.80", "88 In4 0.992 1.90 0.9 1.08", "89 InGa2 1.011 1.65 0.4 0.97", "90 In3Ga 0.993 1.82 0.7 1.21", "91 In2Ga 0.965 2.20 0.5 0.79", "92 In2Ga 0.978 1.99 0.3 0.95", "93 InGa2 0.982 2.03 1.1 0.78", "94 In3 0.984 1.81 1.6 0.64", "95 In2Ga 1.058 1.43 0.5 0.76", "96 In3Ga 1.002 1.56 0.3 1.50", "97 In2Ga 0.983 1.80 0.3 0.87", "98 InGa2 0.993 1.85 0.5 0.96", "99 InGa2 0.970 2.39 0.3 1.49", "100 InGa3 1.001 1.58 0.8 1.06", "101 In2Ga2 1.002 1.75 1.0 1.48", "102 InGa2 0.988 1.96 0.3 0.99", "103 In3Ga 0.994 1.68 0.8 1.32", "104 In2Ga 1.008 1.67 1.0 0.52", "106 In3Ga 0.968 2.36 0.8 1.17", "107 In2Ga 0.977 2.13 0.2 0.56", "108 Ga3 0.996 1.71 0.3 0.47", "109 InGa2 0.982 2.09 0.4 0.66", "110 In2Ga 0.969 2.15 0.9 0.34", "111 InGa2 0.973 2.26 0.3 1.21", "112 InGa2 0.969 2.38 0.4 0.99", "113 In2Ga 0.980 1.81 0.2 0.83", "114 InGa2 1.002 1.62 0.3 1.25", "115 In2Ga 0.995 1.74 1.4 0.29", "116 Ga3 0.968 2.06 0.2 1.21", "117 InGa2 1.005 1.69 0.4 1.11", "118 InGa2 0.975 2.20 0.3 1.57", "119 InGa3 0.977 1.93 0.9 1.38", "120 In2Ga 0.975 2.42 0.2 1.17", "121 InGa2 0.973 2.21 0.3 1.70", "122 InGa2 0.986 1.91 0.4 1.27", "123 In2Ga 0.986 1.72 0.2 0.95", "124 In4 0.993 1.62 0.2 1.63", "125 In3Ga 1.031 1.65 0.5 1.07", "126 InGa2 0.974 1.91 0.7 0.97", "127 In2Ga 0.992 1.70 0.3 0.80", "128 In3Ga 1.031 1.45 0.7 0.59", "129 In3Ga 0.992 1.89 1.6 0.83", "130 InGa2 1.016 1.56 0.4 0.68", "131 In4 0.979 1.86 0.6 0.34", "132 InGa2 1.068 1.45 0.2 1.28", "133 In2Ga 0.973 2.20 0.3 0.41", "134 In3Ga 1.013 1.53 0.4 1.10", "135 InGa2 0.969 2.46 0.4 1.29", "136 In2Ga 0.971 2.47 0.5 0.98", "137 Ga3 0.979 2.10 0.2 1.07", "138 In4 1.006 1.69 1.4 0.13", "139 In4 0.982 1.88 0.5 0.89", "140 In4 0.977 2.05 0.3 0.76", "141 Ga3 1.008 1.64 0.3 1.16", "142 InGa2 0.987 1.69 0.5 1.09", "143 In3Ga 0.988 2.02 0.9 1.23", "144 In3Ga 1.012 1.63 0.4 1.54", "145 In3Ga 1.024 1.56 1.1 1.38", "146 InGa2 1.040 1.50 0.4 1.04", "147 In2Ga 0.983 2.11 0.5 0.97", "148 In2Ga2 1.023 1.47 0.5 0.97", "149 InGa3 0.978 1.99 0.9 1.30", "150 InGa2 0.975 2.32 0.8 0.70", "151 InGa2 0.983 2.05 0.4 1.37", "152 In3Ga 0.993 1.88 0.5 1.84", "153 In3Ga 1.016 1.60 1.0 1.38", "154 InGa2 0.976 2.12 0.4 1.15", "155 In2Ga 0.982 1.78 0.7 0.28", "156 In2Ga 0.977 2.09 0.3 0.97", "157 In3Ga 0.976 2.04 0.6 0.98", "158 InGa2 1.011 1.58 0.3 0.86", "159 In2Ga 0.973 2.14 0.4 1.50", "160 InGa2 0.980 2.22 0.3 1.21", "161 InGa2 0.983 1.90 0.3 1.27", "162 In4 0.987 1.77 0.5 1.26", "163 InGa2 0.982 1.94 0.8 0.71", "164 In2Ga 0.989 1.72 1.5 0.13", "165 In3Ga 0.979 1.95 1.6 0.36", "166 InGa3 0.976 1.95 0.9 1.38", "167 InGa2 0.973 2.33 0.6 0.65", "168 In2Ga 0.971 2.48 0.6 0.47", "169 InGa2 1.004 1.59 0.3 0.86", "170 In2Ga 0.975 2.15 0.8 1.29", "171 In2Ga 1.001 1.85 0.9 1.34", "172 InGa2 0.988 2.04 0.2 1.40", "173 In4 1.055 1.41 0.4 1.33", "174 In2Ga 0.974 2.45 0.2 1.00", "175 InGa2 0.971 2.18 0.3 0.34", "176 In2Ga 0.991 1.91 0.3 0.57", "177 InGa2 1.014 1.60 1.8 0.85", "178 InGa2 0.987 1.84 0.3 1.02", "179 In3 0.973 2.38 0.3 0.97"], "mean_eV": 0.97, "standard_deviation_eV": 0.38, "mean_by_metals_eV": {"In2Ga": "0.74 at 27 sites", "In4": "0.93 at 8 sites", "Ga3": "0.94 at 5 sites", "InGa2": "1.03 at 38 sites", "In2Ga2": "1.08 at 5 sites", "In3Ga": "1.15 at 17 sites", "InGa3": "1.28 at 4 sites"}}, "O_on_which_no_minimum_was_kept": {"In2Ga": 1}, "cell's_gap_eV": {"r²SCAN": 1.75, "HSE06": 2.8, "DD-PBE0": 3.75, "HISS": 3.79, "HSE06, relaxed": 2.83}, "lowest_at_charge_+1": [{"site": "O 72 (In2Ga)", "its_metals_in_the_perfect_film_(and_how_many_O_each_has)": "Ga at 1.83 Å (5 O), In at 2.05 Å (5 O), In at 2.25 Å (6 O)", "hydrogen_is": "a hydroxyl", "hydrogen": [{"nearest_O_Å": 0.989, "next_O_Å": 1.77, "between_those_O_Å": 2.68, "nearest_O's_metals": "Ga at 1.85 Å (4 O), In at 2.14 Å (6 O)", "Bader_charge_e": 0.63}], "H's_wavenumbers_cm⁻¹": [3277, 1234, 692], "film's_change": {"furthest_move": "O by 1.37 Å", "move_over_0.5_Å": "5 O and 5 In", "bonds_broken": "6 In–O and 2 Ga–O", "bonds_made": "8 In–O and 1 Ga–O"}, "atoms_within_3.5_Å_xyz": "H 0.00 0.00 0.00; O -0.98 -0.11 0.05; O 1.61 -0.60 -0.41; Ga -1.53 -0.10 -1.72; Ga 1.78 -1.48 1.17; In -1.50 -1.14 1.86; O 0.81 -0.71 2.50; O 0.06 -0.50 -2.68; O 1.03 2.43 -0.71; In 0.88 -2.23 -1.71; O 0.90 -2.97 0.33; In 2.89 0.87 -0.99; O -1.74 1.69 -2.11; O -1.64 0.75 2.76; O -1.20 -2.65 -1.59; In -0.94 3.24 -0.89", "formation_energy_eV": {"r²SCAN": -1.29, "HSE06": -1.13, "DD-PBE0": -0.73, "HISS": -0.72, "HSE06, relaxed": -1.07}}, {"site": "O 72 (In2Ga)", "its_metals_in_the_perfect_film_(and_how_many_O_each_has)": "Ga at 1.83 Å (5 O), In at 2.05 Å (5 O), In at 2.25 Å (6 O)", "hydrogen_is": "a hydroxyl", "hydrogen": [{"nearest_O_Å": 0.989, "next_O_Å": 1.78, "between_those_O_Å": 2.73, "nearest_O's_metals": "Ga at 1.91 Å (5 O), In at 2.15 Å (5 O)", "Bader_charge_e": 0.62}], "H's_wavenumbers_cm⁻¹": [3274, 1058, 894], "film's_change": {"furthest_move": "O by 0.49 Å", "bonds_broken": "1 In–O", "bonds_made": "1 In–O and 1 Ga–O"}, "atoms_within_3.5_Å_xyz": "H 0.00 0.00 0.00; O -0.96 0.21 -0.06; O 1.54 -0.84 -0.34; Ga -1.41 -0.38 -1.81; O 1.10 2.14 -0.83; In -1.94 -1.33 1.07; O -1.37 -2.28 -0.83; Ga 2.11 -1.66 1.23; O 0.08 -1.04 -2.78; In 2.81 0.59 -1.06; O -1.66 0.19 2.57; O -1.67 1.40 -2.27; In -0.91 2.87 -0.94; In 0.93 -2.57 -1.59; O 1.17 -1.22 2.78; O 1.05 -3.25 0.44", "formation_energy_eV": {"r²SCAN": -1.21, "HSE06": -1.01, "DD-PBE0": -0.6, "HISS": -0.57, "HSE06, relaxed": -0.95}}, {"site": "O 72 (In2Ga)", "its_metals_in_the_perfect_film_(and_how_many_O_each_has)": "Ga at 1.83 Å (5 O), In at 2.05 Å (5 O), In at 2.25 Å (6 O)", "hydrogen_is": "a hydroxyl", "hydrogen": [{"nearest_O_Å": 0.987, "next_O_Å": 1.81, "between_those_O_Å": 2.74, "nearest_O's_metals": "Ga at 1.90 Å (5 O), In at 2.16 Å (5 O)", "Bader_charge_e": 0.62}], "H's_wavenumbers_cm⁻¹": [3319, 1052, 846], "film's_change": {"furthest_move": "In by 0.74 Å", "move_over_0.5_Å": "1 In and 1 O", "bonds_broken": "3 In–O", "bonds_made": "2 In–O and 1 Ga–O"}, "atoms_within_3.5_Å_xyz": "H 0.00 0.00 0.00; O -0.97 0.16 0.01; O 1.53 -0.88 -0.40; Ga -1.51 -0.43 -1.72; O 1.04 2.12 -0.80; In -1.77 -1.41 1.25; O -1.43 -2.32 -0.77; Ga 2.04 -1.65 1.21; O -0.08 -1.11 -2.77; In 2.78 0.59 -1.05; O 1.08 -1.10 2.64; O -1.73 1.36 -2.22; O -1.73 0.21 2.61; In -0.98 2.84 -0.91; In 0.87 -2.60 -1.60; O 0.96 -3.27 0.42", "formation_energy_eV": {"r²SCAN": -1.17, "HSE06": -0.99, "DD-PBE0": -0.59, "HISS": -0.57, "HSE06, relaxed": -0.94}}, {"site": "O 164 (In2Ga)", "its_metals_in_the_perfect_film_(and_how_many_O_each_has)": "Ga at 1.84 Å (4 O), In at 2.08 Å (5 O), In at 2.10 Å (5 O)", "hydrogen_is": "a hydroxyl", "hydrogen": [{"nearest_O_Å": 0.988, "next_O_Å": 1.72, "between_those_O_Å": 2.65, "nearest_O's_metals": "In at 2.15 Å (6 O), Ga at 2.27 Å (5 O), In at 2.39 Å (6 O)", "Bader_charge_e": 0.61}], "H's_wavenumbers_cm⁻¹": [3246, 1061, 936], "film's_change": {"furthest_move": "In by 1.50 Å", "move_over_0.5_Å": "5 In, 2 Ga and 3 O", "bonds_broken": "9 In–O and 1 Ga–O", "bonds_made": "7 In–O and 3 Ga–O"}, "atoms_within_3.5_Å_xyz": "H 0.00 0.00 0.00; O -0.82 0.15 -0.54; O 1.31 -0.91 0.63; In 0.59 -2.38 -0.89; In -2.49 -0.94 0.26; O -0.95 -2.49 0.62; Ga -1.52 2.31 -0.50; Ga 2.61 0.31 1.09; In -0.14 0.36 -2.82; O -0.75 2.49 1.19; O 2.10 1.96 0.42; In 0.36 -1.90 2.27; O -0.56 2.27 -2.05; O -0.32 0.13 3.15; O -0.35 -1.71 -2.66; O 2.00 0.85 -2.39; Ga -1.50 1.44 2.50; O -2.79 0.20 1.99", "formation_energy_eV": {"r²SCAN": -1.16, "HSE06": -1.1, "DD-PBE0": -0.71, "HISS": -0.75, "HSE06, relaxed": -1.04}}], "lowest_H⁻_at_charge_−1,_from_166_starts": [{"hydrogen_is": "H on metal", "hydrogen": [{"nearest_O_Å": 2.546, "its_metals": "In at 1.89 Å (4 O), In at 1.96 Å (5 O)", "Bader_charge_e": -0.47}], "H's_wavenumbers_cm⁻¹": [1475, 820, 683], "film's_change": {"furthest_move": "O by 1.35 Å", "move_over_0.5_Å": "3 O and 1 Ga", "bonds_broken": "2 In–O and 1 Ga–O", "bonds_made": "2 In–O and 2 Ga–O"}, "atoms_within_3.5_Å_xyz": "H 0.00 0.00 0.00; In 0.22 1.39 1.27; In 0.69 -1.59 -0.92; O 0.50 -2.24 1.11; O 0.02 -0.32 -2.54; Ga -0.79 -1.25 2.12; O -1.76 0.44 1.83; O 2.27 1.08 1.07; O -1.05 2.25 -1.13; In -1.83 0.51 -2.22; O 0.51 0.04 2.93; O 2.61 -0.50 -1.57; O -1.19 -2.64 -1.25; Ga 3.13 1.28 -0.55; O 2.04 2.00 -1.93; O -3.38 0.01 -0.91", "formation_energy_eV": {"r²SCAN": 0.98, "HSE06": 0.91, "DD-PBE0": 0.52, "HISS": 0.65, "HSE06, relaxed": 0.88}, "notes": ["It came from the search at a single site, whose runs are in that one's record.", "The film doesn't go back once this form is undone, but in r²SCAN stays 0.49 eV over where it began, which could hide a gain of its own."]}, {"hydrogen_is": "H on metal", "hydrogen": [{"nearest_O_Å": 2.368, "its_metals": "Ga at 1.60 Å (3 O), In at 1.92 Å (5 O)", "Bader_charge_e": -0.49}], "H's_wavenumbers_cm⁻¹": [2012, 852, 580], "film's_change": {"furthest_move": "Ga by 0.59 Å", "move_over_0.5_Å": "1 Ga and 1 O", "bonds_broken": "1 Ga–O"}, "atoms_within_3.5_Å_xyz": "H 0.00 0.00 0.00; Ga -0.95 0.14 1.28; In 1.58 0.01 -1.09; O 0.44 -1.81 -1.46; O -0.88 2.00 1.23; O 1.36 2.03 -0.59; O -2.34 -0.79 0.49; Ga -0.45 2.59 -0.47; O 2.25 -1.28 0.67; O -0.15 -0.66 2.70; In -1.69 -2.16 -1.08; Ga 1.29 -2.73 -0.10; O -1.65 1.98 -1.72; O 0.62 0.68 -3.12", "formation_energy_eV": {"r²SCAN": 1.15, "HSE06": 1.04, "DD-PBE0": 0.63, "HISS": 0.63, "HSE06, relaxed": 1.0}}, {"hydrogen_is": "H on metal", "hydrogen": [{"nearest_O_Å": 2.422, "its_metals": "In at 1.91 Å (5 O), In at 1.92 Å (5 O)", "Bader_charge_e": -0.46}], "H's_wavenumbers_cm⁻¹": [1536, 777, 644], "film's_change": {"furthest_move": "O by 0.36 Å", "bonds_broken": "1 In–O and 1 Ga–O"}, "atoms_within_3.5_Å_xyz": "H 0.00 0.00 0.00; In -0.93 -0.68 1.53; In 0.77 1.03 -1.43; O 0.99 -1.57 1.55; O -1.33 1.16 -1.81; O 1.09 2.38 0.28; O -0.63 -1.51 -2.24; Ga 2.51 -1.00 0.68; O 2.77 0.20 -0.70; O -1.96 -2.11 0.35; O -2.54 0.87 1.21; O -0.17 1.04 2.83; Ga 1.20 1.96 2.06; Ga -2.65 1.54 -0.55; Ga -1.33 -2.83 -1.22; O 2.77 0.89 1.82; Ga -1.83 -0.20 -2.94", "formation_energy_eV": {"r²SCAN": 1.19, "HSE06": 1.07, "DD-PBE0": 0.67, "HISS": 0.71, "HSE06, relaxed": 1.04}}], "level_(+1/−1)_with_H⁻_alone_at_−1,_from_the_conduction_edge_eV": {"r²SCAN": 1.13, "HSE06": 1.02, "DD-PBE0": 0.62, "HISS": 0.69, "HSE06, relaxed": 0.97}, "methods_agree_on_its_sign": true, "lowest_hydroxyls_beside_two_trapped_electrons_at_charge_−1,_from_383_starts": [{"hydrogen_is": "a hydroxyl", "hydrogen": [{"nearest_O_Å": 0.969, "next_O_Å": 2.47, "between_those_O_Å": 2.89, "nearest_O's_metals": "In at 2.31 Å (5 O), In at 2.35 Å (6 O)", "Bader_charge_e": 0.56}], "trapped_electrons": {"of_the_highest_filled_level": "In with 4 O has 29% (and gains 0.86 e), In with 5 O has 11% (and gains 0.26 e)", "closest_of_those_metals": "In–In at 3.02 Å, against 3.56 in the perfect film"}, "H's_wavenumbers_cm⁻¹": [3701, 780, 739], "film's_change": {"furthest_move": "O by 1.61 Å", "move_over_0.5_Å": "4 O, 3 In and 1 Ga", "bonds_broken": "4 In–O", "bonds_made": "7 In–O and 2 Ga–O"}, "atoms_within_3.5_Å_xyz": "H 0.00 0.00 0.00; O 0.48 -0.66 0.52; O -2.18 0.27 1.12; O -1.03 0.46 -2.27; Ga 1.38 -1.78 -1.37; In -1.38 -1.63 1.56; In 1.61 0.60 2.09; O -0.01 2.22 1.62; O 1.84 -0.17 -2.07; O -0.38 -2.31 -1.69; Ga 0.63 1.21 -2.56; Ga -0.20 2.96 -0.13; O 1.17 2.43 -1.28; O -1.83 2.46 -0.74; O -0.19 0.12 3.14; Ga -1.57 1.28 2.54; O 3.06 1.14 0.70; Ga -1.40 -1.24 -2.78; Ga -3.28 1.05 -0.19", "formation_energy_eV": {"r²SCAN": 0.34, "HSE06": 0.26, "DD-PBE0": -0.1, "HISS": 0.23, "HSE06, relaxed": 0.2}, "notes": ["The film doesn't go back once this form is undone, but in r²SCAN stays 1.37 eV over where it began, which could hide a gain of its own."]}], "that_level_with_the_lower_of_H⁻_and_a_hydroxyl_beside_two_trapped_electrons_eV": {"r²SCAN": 0.81, "HSE06": 0.69, "DD-PBE0": 0.31, "HISS": 0.49, "HSE06, relaxed": 0.63}, "methods_agree_on_that_one's_sign": true, "notes": ["The defect was undone at 48 minima of charge +1, and the film gained under 0.05 eV at each."], "run_times": ["rough r²SCAN relaxations of a search, in our DFT code, 184 runs (180 to 181 atoms): 128 to 2,975 s each on 4 vCPUs (AMD EPYC, Intel Xeon).", "r²SCAN single points at the search's sites, with the search for lower states, in our DFT code, 5 runs (181 atoms): 56 to 115 s each on one H200.", "r²SCAN single points at the search's sites, with the search for lower states, in our DFT code (181 atoms): 21 s on one H100.", "r²SCAN relaxation and single point, in our DFT code, 7 runs (180 to 181 atoms): 13 to 19 s each on one H200.", "single points in HSE06, DD-PBE0, HISS, with the search for lower states, in our DFT code, 16 runs (180 to 181 atoms): 38 to 62 s each on one H200.", "HSE06 relaxation and single point, in our DFT code, 7 runs (180 to 181 atoms): 22 to 31 s each on one H200.", "rough r²SCAN relaxations of a search, in our DFT code (180 atoms): 62 s on 8 vCPUs (AMD EPYC).", "single points in r²SCAN, HSE06, DD-PBE0, HISS, with the search for lower states, in our DFT code (180 atoms): 140 s on one H200.", "single points in HSE06, with the search for lower states, in our DFT code (180 atoms): 39 s on one H200.", "the whole cell's rough r²SCAN force constants, by finite differences, in our DFT code, 13 runs (181 atoms): 126 to 209 s each on one H200.", "r²SCAN saddle search and single point, in our DFT code, 8 runs (181 atoms): 13 to 21 s each on one H200.", "HSE06 saddle search and single point, in our DFT code, 9 runs (181 atoms): 29 to 46 s each on one H200.", "r²SCAN saddle search and single point, in our DFT code (181 atoms): 15 s on one H100.", "the molecule H₂ in each method, in our DFT code (2 atoms): 149 s on 8 vCPUs (AMD EPYC).", "r²SCAN relaxation and single point, in our DFT code, 4 runs (180 to 181 atoms): 223 to 720 s each on 8 vCPUs (AMD EPYC, Intel Xeon).", "single points in HSE06, DD-PBE0, HISS, with the search for lower states, in our DFT code, 5 runs (181 atoms): 39 to 53 s each on one H100.", "HSE06 relaxation and single point, in our DFT code, 2 runs (181 atoms): 24 to 26 s each on one H100.", "the whole cell's rough r²SCAN force constants, by finite differences, in our DFT code, 5 runs (181 atoms): 141 to 175 s each on one H100.", "r²SCAN saddle search and single point, in our DFT code, 3 runs (181 atoms): 260 to 745 s each on 8 vCPUs (AMD EPYC, Intel Xeon).", "HSE06 saddle search and single point, in our DFT code, 2 runs (181 atoms): 32 to 40 s each on one H100.", "r²SCAN force constants by finite differences, in our DFT code, 6 runs (181 atoms): 11 to 21 s each on one H200.", "r²SCAN force constants by finite differences, in our DFT code, 3 runs (181 atoms): 627 to 1,422 s each on 8 vCPUs (Intel Xeon).", "single points in HSE06, DD-PBE0, HISS, with the search for lower states, in our DFT code (181 atoms): 5,286 s on 16 vCPUs (Intel Xeon).", "HSE06 relaxation and single point, in our DFT code (181 atoms): 694 s on 16 vCPUs (Intel Xeon)."]}